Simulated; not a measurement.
{"property": "binding of a point defect to a dislocation", "host": "Si", "host_structure": "diamond-cubic", "dislocation": "90° Shockley partial", "burgers_vector": "1/6⟨112⟩, 2.22 Å long", "line": "⟨110⟩", "glide_plane": "{111}", "form": "glide set, with the double-period reconstruction", "defect": "interstitial He", "series": ["Interstitials at the 90° Shockley partial (double period) in Si, by defect", "Interstitial He at the dislocations of Si, by dislocation", "Interstitial He at the 90° Shockley partial (double period) in diamond-cubic elements, by host"], "definition": "The defect's energy in the perfect crystal less that at its best place found at the core, each over the same cell without it, so that a positive value means attraction. The defect is defined by the atoms added and removed, and may take any shape. The main value has the Fermi level at the middle of each method's own gap, and on each side the charge that HSE06 makes stable there, among those found. The cores' own bands keep their filling.", "cell": "A periodic cell of 576 atoms, 15.4 Å long along the line, has two straight dislocations of opposite sign, joined by a ribbon of intrinsic stacking fault. Each lies 19 Å from the nearest other, and the cell was strained to cancel its mean stress, except along the line. One dislocation takes the defect.", "method": "Plane-wave PAW DFT in our DFT code, at 0 K, with no vibrations or spin–orbit coupling. Every run has a cutoff of 330 eV (the middle of its fade, and below the program's default for many elements) and Gaussian smearing of 0.01 eV. r²SCAN relaxed the structures, at its own lattice. The values in HSE06 and a dielectric-dependent r²SCAN hybrid (8.5% exact exchange, which is 1/ε∞ in r²SCAN) are single points on those. Each supercell's energy follows our DFT code's search for lower electronic states, magnetic ones included. The reference is a perfect supercell of 576 atoms with the same length along the line. Forces are under 0.02 eV/Å, at the k-point (¼, ¼, ¼). Charged cells have Kumagai and Oba's correction, with r²SCAN's static permittivity (a mean of 11.7), and the two cells are aligned by the potential at the atoms farthest from the cores. A charge counts only where our own test finds its carriers bound to the defect, and not spread through the cell or along a core. A carrier that only a hybrid's own relaxation would trap is missed.", "search": "At the core the learned potential PET-MAD made 96 relaxations, from unlike hollows and other places and from random leaps. At each charge of the main search another learned potential relaxed 76 starts. DFT relaxed 6 structures: the lowest of those, and at other charges its own lowest. The perfect crystal was searched likewise, with 2 in DFT.", "known_errors": "This kind of calculation missed its small check against measurements. In Si, r²SCAN binds neutral O 44% and neutral B 90% more strongly than measured, and neutral Au 53% more weakly, though measurements average over sites. A weaker check of sites, mostly against images of nitride alloys, passed with 9 of 10: in eight cases in GaN, AlN and diamond (four from one experiment) r²SCAN puts the solute on the observed side of the core, as its size alone would, and in GaN it picks the dislocation that gathers more Al, but not the one that gathers more Mg. Binding energies in other hosts, and the charge levels, are unchecked. In 15 repeats, a cell with 1.8 times the atoms changed r²SCAN's binding by 0.025 eV (3%) on average, and by up to 0.08 eV (20%) for a charged dopant in GaAs. In 5, a longer line changed it by 0.016 eV (1%) on average. In 29 random cases, two searches from different seeds, one twice as wide and neither with exchanges of atoms, gave main values within 0.05 eV in 25. For a vacancy and an interstitial in SiC they differed by 0.6 and 0.7 eV (19 and 66%). In 6 cases the energy at some charge differed by over 0.1 eV, so the other charges and the levels are less sure. On 67 bindings in 14 semiconductors, r²SCAN in VASP differed by 0.024 eV (2%) on average, and at most by 0.18 eV (43%), for Cu in InP. That leaves out five in which VASP ended in another spin state, and those in which it gave no value. In 58 tests of r²SCAN, PBEsol and RPBE on small cells, these settings gave forces within 0.5% of those at 600 eV with the default cores.", "charge": {"at_the_core": 0, "in_the_perfect_crystal": 0}, "binding_energy_eV": {"r²SCAN": 0.56, "HSE06": 0.53, "dielectric-dependent r²SCAN hybrid": 0.56}, "agreement": "All find attraction. They span 0.03 eV, or 5% of their mean size.", "by_charge": {"+2": {"r²SCAN at the core": "leaves holes in a band", "r²SCAN in the perfect crystal": "not calculated"}, "0": {"r²SCAN at the core": "11 Si at 2.62–3.19 Å, 0.0 μB", "r²SCAN in the perfect crystal": "10 Si at 2.40–2.74 Å, 0.0 μB", "binding_eV": {"r²SCAN": 0.56, "HSE06": 0.53}}, "−2": {"r²SCAN at the core": "leaves electrons in a band", "r²SCAN in the perfect crystal": "not calculated"}}, "charge_levels": {"about": "Transitions between the charges that count, in eV above the perfect crystal's valence edge, so with no shallow, hydrogen-like ones. HSE06 has only the charges that r²SCAN makes stable in or near its gap, at the core or in the crystal. The core's are given only within the window in which the clean core stays neutral, as judged by the clean array's bands and by opening a bond to trap two carriers.", "r²SCAN": {"crystal's_gap": 0.77, "in_the_perfect_crystal": "none found", "window": [0.07, 0.59], "at_the_core": "none found", "binding_eV_with_the_Fermi_level_at_the_window's_ends": [0.56, 0.56]}, "HSE06": {"crystal's_gap": 1.15, "in_the_perfect_crystal": "none found", "window": [0.09, 0.97], "at_the_core": "none found", "binding_eV_with_the_Fermi_level_at_the_window's_ends": [0.53, 0.53]}}, "by_place": {"about": "r²SCAN's binding at each unlike place that it relaxed, with the charge 0 there and in the perfect crystal.", "columns": ["x from the core's middle (Å)", "y", "the clean site's volume (% over the crystal's)", "nearest atoms", "binding (eV)"], "rows": [[1.4, 1.4, 3.4, "11 Si at 2.62–3.19 Å", 0.56], [-1.4, 1.0, 3.1, "9 Si at 2.49–2.93 Å", 0.4], [-2.0, 1.7, 4.5, "10 Si at 2.45–3.05 Å", 0.36], [1.8, -1.3, 0.3, "8 Si at 2.43–2.87 Å", 0.31]]}, "structures_in_r²SCAN": {"about": "Of the main states. Atoms are given in Å from the guest, with z along the line, and at the core y normal to {111}. The crystal's nearest neighbours are 2.36 Å apart. An interstitial's clean site is the six nearest atoms of the clean cell. A Löwdin charge depends on its basis, and suits only a comparison of the two places.", "clean_core": {"period_ang": 7.7, "in_7.70_ang_of_line": {"rings_of_3_4_5_or_7_atoms": {"5": 4, "7": 8}, "atoms_without_their_four_usual_neighbours": {}}, "shortest_and_longest_bonds_ang": {"Si–Si": [2.31, 2.46]}, "least_and_greatest_bond_angle_deg": [94, 134]}, "at_the_core": {"ang_from_the_core's_middle": 1.9, "side": "away from the extra half-plane (stretched)", "clean_site's_Voronoi_volume_percent_over_the_crystal's": 3.4, "electron's_potential_energy_at_the_clean_site_over_the_far_atoms'_eV": -0.16, "nearest_atoms": "11 Si at 2.62–3.19 Å", "host_atoms_that_moved_over_0.3_bonds": 0, "Lowdin_charge_e": 0.04, "moment_added_to_the_cell_muB": 0.0, "atoms": ["He 0.00 0.00 0.00", "Si 2.19 1.45 0.07", "Si 2.46 -0.93 -0.06", "Si -1.48 1.38 -1.74", "Si -0.63 -0.92 2.45", "Si -2.08 -0.94 -1.44", "Si -1.20 1.40 2.15", "Si -1.96 -1.89 0.79", "Si 0.90 2.12 -1.83", "Si 1.58 -1.70 1.97", "Si 1.51 -1.87 -2.07", "Si 1.03 2.23 2.03", "Si -2.52 2.14 0.23", "Si -0.70 -1.87 -3.07"]}, "in_the_perfect_crystal": {"nearest_atoms": "10 Si at 2.40–2.74 Å", "host_atoms_that_moved_over_0.3_bonds": 0, "Lowdin_charge_e": 0.06, "moment_added_to_the_cell_muB": 0.0, "relaxation_volume_from_the_cell's_pressure_ang3": 4.4, "atoms": ["He 0.00 0.00 0.00", "Si 2.27 0.80 0.00", "Si -1.13 0.80 -1.96", "Si -1.13 0.80 1.96", "Si 0.00 -2.41 0.00", "Si 1.12 1.58 -1.93", "Si 1.12 1.58 1.93", "Si 2.23 -1.58 0.00", "Si -1.12 -1.58 -1.93", "Si -1.12 -1.58 1.93", "Si -2.23 1.58 0.00"]}}, "run_times": ["r²SCAN relaxation of the host alone in the dipole's cell, with a search for lower electronic states, in our DFT code (576 atoms): 339 s on 32 vCPUs (AMD EPYC).", "a search of a defect's sites and shapes, with the learned potential PET-MAD, 2 runs (576 atoms): 179 to 274 s each on 16 vCPUs (AMD EPYC).", "r²SCAN relaxation of the defect in the dipole's cell, with a search for lower electronic states, in our DFT code, 6 runs (577 atoms): 26 to 28 s each on one H100.", "relaxations with a learned potential, and not DFT, 6 runs (577 atoms): 9 to 18 s each on one shared H100.", "HSE06 single point of the defect in the dipole's cell, with a search for lower electronic states, in our DFT code (577 atoms): 47 s on one H100.", "HSE06 single point of the host alone in the dipole's cell, with a search for lower electronic states, in our DFT code (576 atoms): 44 s on one H200.", "r²SCAN relaxation of carriers that the clean core traps, in the dipole's cell, with a search for lower electronic states, in our DFT code, 2 runs (576 atoms): 328 to 339 s each on 32 vCPUs (AMD EPYC).", "dielectric-dependent r²SCAN hybrid single point of the defect in the dipole's cell, with a search for lower electronic states, in our DFT code (577 atoms): 61 s on one H100.", "dielectric-dependent r²SCAN hybrid single point of the host alone in the dipole's cell, with a search for lower electronic states, in our DFT code (576 atoms): 54 s on one H200.", "r²SCAN relaxation of the host alone in the perfect supercell, with a search for lower electronic states, in our DFT code (576 atoms): 321 s on 32 vCPUs (AMD EPYC).", "r²SCAN relaxation of the defect in the perfect supercell, with a search for lower electronic states, in our DFT code, 2 runs (577 atoms): 25 to 29 s each on one H100.", "HSE06 single point of the defect in the perfect supercell, with a search for lower electronic states, in our DFT code (577 atoms): 46 s on one H100.", "HSE06 single point of the host alone in the perfect supercell, with a search for lower electronic states, in our DFT code (576 atoms): 47 s on one H100.", "dielectric-dependent r²SCAN hybrid single point of the defect in the perfect supercell, with a search for lower electronic states, in our DFT code (577 atoms): 60 s on one H100.", "dielectric-dependent r²SCAN hybrid single point of the host alone in the perfect supercell, with a search for lower electronic states, in our DFT code (576 atoms): 56 s on one H200."]}